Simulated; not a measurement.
{"formula": "Cr4Si4O13", "space_group": "P-1", "property": "effective masses", "method": {"name": "r²SCAN+U without spin–orbit coupling or phonons, as the bare bands' conductivity masses, averaged over each edge's carriers at 300 K", "program": "The DFT code and BoltzTraP2 26.3.1"}, "notes": ["A carrier's mass is the harmonic mean over directions.", "The distance to the next band is the least at one k-point, among the states within 0.1 eV of the edge.", "The moments are held in their order, which a real crystal may have lost at 300 K. Another order, even of nearly the same energy, can halve or double a heavy mass.", "Values are capped at 50 mₑ. A heavier mass is only rough, and the interpolation's noise can make it far too light.", "These masses can depend strongly on the U, and with the same U two codes differed by a quarter in one of our tests. Real carriers in such a crystal may hop as small polarons, which are left out.", "The remaining notes are on the crystal's structure and ground state.", "In our tests on oxides, the gap in r²SCAN with a U missed measured ones by 0.5 eV on average, and was about as often too wide as too narrow.", "r²SCAN+U can choose the wrong magnetic order, or give one to a crystal that really has none."], "caution": "Some of these results are doubtful; see the notes after them.", "values": {"electron_mass_mₑ": 7.5, "electron_masses_by_direction_mₑ": {"along a": 2.6, "at 2° from [01−1]": "over 50", "at 22° from [1−1−1]": "over 50"}, "electron_density_of_states_mass_mₑ": 7.7, "effective_density_of_conduction_states_at_300_K_per_cm3": 5.4e+20, "distance_to_the_next_conduction_band_of_its_spin_eV": 0.02, "hole_mass_mₑ": "over 50", "hole_masses_by_direction_mₑ": {"along a": "over 50", "at 13° from the normal to the ab plane": "over 50", "at 19° from b": "over 50"}, "hole_density_of_states_mass_mₑ": 21, "effective_density_of_valence_states_at_300_K_per_cm3": 2.4e+21, "distance_to_the_next_valence_band_of_its_spin_eV": 0.0}, "structure": {"cell": {"a": 7.014, "b": 7.573, "c": 9.725, "alpha": 69.29, "beta": 78.86, "gamma": 75.91}, "sites": [["Cr", "2i", 0.0816, 0.0185, 0.1331], ["Cr", "2i", 0.0824, 0.6926, 0.5015], ["Cr", "2i", 0.4153, 0.3089, 0.5194], ["Cr", "2i", 0.409, 0.9204, 0.8817], ["Si", "2i", 0.1231, 0.3581, 0.8089], ["Si", "2i", 0.2406, 0.3228, 0.2267], ["Si", "2i", 0.2262, 0.9292, 0.6619], ["Si", "2i", 0.4559, 0.6197, 0.1972], ["O", "2i", -0.0502, 0.5249, 0.8405], ["O", "2i", 0.0002, 0.0579, 0.6457], ["O", "2i", 0.0858, 0.1408, 0.9044], ["O", "2i", 0.159, 0.4095, 0.6283], ["O", "2i", 0.1781, 0.8192, 0.8408], ["O", "2i", 0.2198, 0.2742, 0.406], ["O", "2i", 0.2807, 0.1466, 0.1622], ["O", "2i", 0.3103, 0.7862, 0.5652], ["O", "2i", 0.318, 0.3687, 0.8648], ["O", "2i", 0.3272, 0.8202, 0.1044], ["O", "2i", 0.4263, 0.4334, 0.1645], ["O", "2i", 0.4154, 0.5879, 0.3763], ["O", "2i", 0.3939, 0.0501, 0.6599]], "relaxed_in": "r²SCAN+U (U = 1 eV on Cr)", "starting_structure": "a calculated one from the Materials Project"}, "ground_state": {"method": "r²SCAN+U", "program": "dft", "energy_above_hull_meV_per_atom": 110, "magnetic_order": "antiferromagnetic"}, "notes_on_the_results": {"notes": ["Electrons: 2.59 mₑ along a, 88 at 2° from [01−1] and 950 at 22° from [1−1−1], with a harmonic mean of 7.52. Their density-of-states mass, with all bands and valleys, is 7.73 mₑ. At the edge's own wavevector, the next band of its spin lies 0.03 eV higher. Among the states within 0.1 eV of the edge, that vertical distance falls to about 0.02 eV.", "Holes: 150 mₑ along a, 4000 at 13° from the normal to the ab plane and 6200 at 19° from b, with a harmonic mean of 430. Their density-of-states mass, with all bands and valleys, is 20.9 mₑ. At the edge's own wavevector, the next band of its spin lies 0.04 eV lower. Among the states within 0.1 eV of the edge, that vertical distance falls to zero.", "The gap of these bands, 1.37 eV, is well under HSE06's, 2.75, but HSE06 can overstate the gaps of such compounds, so either may be the nearer.", "The magnetic cell is twice as large as the crystal's primitive cell. That folds the bands, so the next band can be the same one, brought from another wavevector.", "The remaining notes are on the crystal's structure and ground state.", "The crystal's relaxation moved far from the starting structure.", "The lowest calculated mixture of competing phases rests on the fitted energy of Cr, with which that metal's compounds are usually off by 0.1 eV for each of its atoms, and seldom by over 0.3. Alloys and other metal-rich compounds of Cr are left out in r²SCAN+U, and one of them might lower the mixture."], "on_the_method": {"known_error": "We have no test on magnets or on bands as narrow as its electrons' and holes', whose masses depend strongly on the functional and the U, and whose real carriers often hop as small polarons."}}, "run_times": {"this_property": ["r²SCAN+U single point with band energies, 7 runs (84 atoms, 48 k-points, spin-polarised): from 2.0 min (bands at 1 k-point) to 13 min (bands at 160 k-points) on 16 vCPUs (Intel Xeon), summing to 50 min.", "BoltzTraP2, band interpolation and Boltzmann transport (84 atoms, 18 bands, 105 irreducible k-points): 3 s on 4 vCPUs (AMD EPYC).", "Together these used 13 vCPU-hours."]}}